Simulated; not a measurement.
{"material": "amorphous Mg₂Ta₂O₇ on GaN", "family": "amorphous insulators on GaN and silicon carbide", "design": {"channel": "GaN", "host": "Mg", "guest": "Ta", "share": 0.5, "nitrogen": 0}, "what": "one cell of amorphous Mg₂Ta₂O₇", "formula": "Mg20Ta20O70", "method": "Quenched from the melt with the learned potential PET-MAD, which also gave the vibrations, and relaxed with its cell in r²SCAN (our DFT code). The gap with vibrations is from one snapshot, so its difference from the gap at rest is noisy. A gap is at Γ. It passes over one filled level for every 20 anions, and up to as many empty ones that are spread over fewer than ten atoms. The optical permittivity is from r²SCAN in VASP.", "check_against_measurements": {"summary": "Barriers for holes were compared with 18 photoemission values from three groups, mostly of simple oxides on GaN. A change of insulator within one group's values was 0.63 eV off, against 1.03 eV for predicting no change, but among the metal oxides alone it was hardly better than predicting no change. Barriers for electrons failed the same check (1.6 eV off, no better than no change), and oxynitrides, the interface's own dipole and the other properties are unchecked.", "properties": {"barrier for holes": {"bar": "missed, with an error in a change of 0.63 eV, where 0.5 was allowed and predicting no change gives 1.03", "least_change_taken_as_resolved": "0.65 eV"}}, "failed": {"barrier for electrons": "an error in a change of 1.63 eV, against a bar of 0.50 and 1.60 for predicting no change"}}, "known_limit": "Against 12 measured cases on GaN and SiC, ten of this method's conduction edges were within about 0.8 eV, as often high as low. MgO's was about 3 eV too low, and that of an oxide of Al and Ti 1.5 eV too high. So a change in the barrier for electrons between insulators was no better than predicting none.", "caveats": ["By our own rule, a cell is partly crystallised if its cations' strongest Bragg peak is over half a perfect crystal's. Glassy ones have 0.15 to 0.4 of it, and some lie between.", "The hybrid's gaps of these glasses can miss those of real films by about 2 eV either way. Silica's is 9.9 eV against a measured 8.9 (Afanas'ev and Stesmans, 2000), and MgO's barriers on GaN are 2.3 eV for holes and 0.1 for electrons, against a measured 1.2 and 2.8 (Supardan and colleagues, 2019)."], "quench_ps": 13.8, "partly_crystallised": false, "density_g_cm3": 5.901, "optical_permittivity_zz": 3.499, "gap_ev": {"r2scan": 4.399, "hse06": 5.501, "dielectric_dependent_pbe0": 6.614, "dielectric_dependent_pbe0_with_vibrations": 6.253}, "cations": {"Mg": {"anions_around": 5.05, "median_bond_angstrom": 2.052}, "Ta": {"anions_around": 5.5, "median_bond_angstrom": 1.961}}, "largest_force_left_ev_angstrom": 0.03, "structure_from_learned_potential": {"lattice_angstrom": [[11.401, 0.0, 0.0], [0.0, 11.401, 0.0], [0.0, 0.0, 11.401]], "sites_fractional": [["O", 0.3734, 0.2443, 0.5246], ["Mg", 0.686, 0.687, 0.6583], ["O", 0.1672, 0.4452, 0.9265], ["O", 0.4177, 0.7278, 0.0712], ["Mg", 0.0786, 0.3098, 0.3151], ["O", 0.6741, 0.0947, 0.9479], ["Mg", 0.8968, 0.382, 0.1495], ["O", 0.5145, 0.5465, 0.9196], ["O", 0.9205, 0.7707, 0.1493], ["Ta", 0.3442, 0.3443, 0.3939], ["O", 0.5704, 0.5516, 0.1886], ["Ta", 0.0338, 0.0041, 0.3937], ["O", 0.1416, 0.0548, 0.1014], ["Ta", 0.9184, 0.2617, 0.8662], ["O", 0.989, 0.2811, 0.589], ["O", 0.2441, 0.6063, 0.244], ["O", 0.0719, 0.218, 0.8763], ["Ta", 0.4071, 0.6217, 0.1995], ["Mg", 0.4253, 0.3824, 0.0093], ["O", 0.062, 0.568, 0.6515], ["O", 0.3518, 0.5139, 0.4846], ["Mg", 0.1923, 0.5936, 0.4098], ["Mg", 0.2809, 0.8865, 0.562], ["O", 0.4333, 0.5009, 0.7077], ["Ta", 0.6765, 0.2301, 0.0433], ["O", 0.3737, 0.0371, 0.0012], ["O", 0.0475, 0.8329, 0.6995], ["O", 0.5735, 0.3326, 0.663], ["Mg", 0.5081, 0.8555, 0.4379], ["Ta", 0.0236, 0.723, 0.578], ["O", 0.6958, 0.4702, 0.3597], ["O", 0.4748, 0.8651, 0.9035], ["Ta", 0.8579, 0.1915, 0.5815], ["O", 0.8432, 0.9899, 0.0983], ["O", 0.3989, 0.7603, 0.5373], ["Ta", 0.7241, 0.9865, 0.2107], ["O", 0.2885, 0.2212, 0.2901], ["Ta", 0.9176, 0.8174, 0.8129], ["O", 0.924, 0.4087, 0.8186], ["Ta", 0.1755, 0.5028, 0.0848], ["O", 0.5216, 0.703, 0.7333], ["Mg", 0.4557, 0.9028, 0.0892], ["Ta", 0.2841, 0.1147, 0.1217], ["O", 0.2829, 0.2652, 0.0344], ["O", 0.5931, 0.5867, 0.5235], ["O", 0.2174, 0.3526, 0.7109], ["O", 0.002, 0.8656, 0.9422], ["Ta", 0.2373, 0.2838, 0.8612], ["Ta", 0.4406, 0.6956, 0.8811], ["O", 0.8197, 0.1856, 0.7505], ["O", 0.4254, 0.9937, 0.4912], ["O", 0.4065, 0.4422, 0.2674], ["O", 0.7974, 0.9331, 0.8007], ["Mg", 0.1059, 0.4035, 0.5934], ["O", 0.3651, 0.0071, 0.2232], ["O", 0.4798, 0.7199, 0.3151], ["O", 0.0853, 0.3882, 0.1586], ["O", 0.9179, 0.0451, 0.5277], ["O", 0.4034, 0.3321, 0.8484], ["O", 0.8498, 0.9691, 0.3322], ["O", 0.6729, 0.8132, 0.541], ["O", 0.1709, 0.7438, 0.5118], ["O", 0.5304, 0.3193, 0.39], ["Mg", 0.6338, 0.6383, 0.3403], ["O", 0.7292, 0.3426, 0.173], ["O", 0.3411, 0.5142, 0.0678], ["Mg", 0.0104, 0.9287, 0.1065], ["Ta", 0.3928, 0.0024, 0.8253], ["Mg", 0.7372, 0.915, 0.9723], ["O", 0.0613, 0.8948, 0.277], ["O", 0.8666, 0.5295, 0.0768], ["O", 0.528, 0.297, 0.112], ["O", 0.9267, 0.833, 0.4822], ["O", 0.6593, 0.1315, 0.188], ["O", 0.8544, 0.2569, 0.0186], ["Mg", 0.1366, 0.5882, 0.8214], ["Ta", 0.8629, 0.5239, 0.401], ["Mg", 0.3878, 0.3383, 0.6686], ["Ta", 0.5791, 0.4384, 0.7967], ["O", 0.7018, 0.5311, 0.7517], ["O", 0.1798, 0.3963, 0.4266], ["O", 0.6445, 0.9411, 0.3645], ["O", 0.0095, 0.6165, 0.415], ["O", 0.2908, 0.6681, 0.8401], ["O", 0.1801, 0.0001, 0.4681], ["O", 0.2822, 0.1327, 0.8141], ["O", 0.6445, 0.335, 0.9129], ["O", 0.9757, 0.6472, 0.8561], ["Mg", 0.8824, 0.5452, 0.726], ["Mg", 0.3199, 0.0653, 0.3834], ["Mg", 0.6879, 0.0634, 0.7693], ["Ta", 0.5868, 0.3934, 0.2484], ["O", 0.0379, 0.147, 0.3254], ["O", 0.7985, 0.6692, 0.3424], ["O", 0.3094, 0.9123, 0.7285], ["O", 0.6278, 0.8929, 0.1155], ["O", 0.7016, 0.0564, 0.5827], ["O", 0.9282, 0.3978, 0.3206], ["Mg", 0.5151, 0.1158, 0.5674], ["Mg", 0.9421, 0.7661, 0.3153], ["O", 0.5157, 0.07, 0.739], ["O", 0.8582, 0.7113, 0.6738], ["Mg", 0.6532, 0.3983, 0.5175], ["Ta", 0.9193, 0.6685, 0.0242], ["Ta", 0.445, 0.6131, 0.5832], ["Ta", 0.767, 0.9328, 0.4859], ["O", 0.7962, 0.7503, 0.9355], ["O", 0.0936, 0.6358, 0.0496], ["O", 0.7592, 0.2662, 0.486], ["O", 0.8333, 0.4936, 0.5559]]}, "structure_after_r2scan": {"lattice_angstrom": [[11.317, -0.122, -0.029], [-0.122, 11.246, -0.292], [-0.029, -0.292, 11.562]], "sites_fractional": [["O", 0.3447, 0.25, 0.5056], ["Mg", 0.691, 0.6762, 0.6504], ["O", 0.1678, 0.4434, 0.9232], ["O", 0.4227, 0.7298, 0.0697], ["Mg", 0.0783, 0.3078, 0.2996], ["O", 0.6697, 0.0847, 0.9553], ["Mg", 0.894, 0.3862, 0.1429], ["O", 0.521, 0.5434, 0.9097], ["O", 0.9241, 0.7695, 0.1506], ["Ta", 0.3327, 0.3604, 0.3897], ["O", 0.5729, 0.5551, 0.1919], ["Ta", 0.0411, 0.0063, 0.3997], ["O", 0.1413, 0.0593, 0.1107], ["Ta", 0.9169, 0.2653, 0.8655], ["O", 0.9765, 0.2897, 0.599], ["O", 0.2451, 0.6103, 0.24], ["O", 0.0682, 0.2106, 0.8703], ["Ta", 0.4109, 0.6267, 0.1971], ["Mg", 0.4289, 0.3765, 0.0032], ["O", 0.0657, 0.5692, 0.6502], ["O", 0.341, 0.5245, 0.4831], ["Mg", 0.1899, 0.6004, 0.405], ["Mg", 0.2879, 0.897, 0.5646], ["O", 0.4379, 0.487, 0.6917], ["Ta", 0.6712, 0.2298, 0.044], ["O", 0.3709, 0.0364, 0.0025], ["O", 0.0501, 0.8383, 0.7036], ["O", 0.5591, 0.2999, 0.6548], ["Mg", 0.5094, 0.864, 0.4396], ["Ta", 0.0262, 0.7229, 0.5805], ["O", 0.6921, 0.4655, 0.3626], ["O", 0.4834, 0.865, 0.9072], ["Ta", 0.8484, 0.1911, 0.5865], ["O", 0.848, 0.9901, 0.1075], ["O", 0.4064, 0.7673, 0.5403], ["Ta", 0.7282, 0.9914, 0.2171], ["O", 0.2728, 0.239, 0.2767], ["Ta", 0.9263, 0.8201, 0.8198], ["O", 0.9257, 0.4139, 0.824], ["Ta", 0.1777, 0.5043, 0.0824], ["O", 0.5268, 0.699, 0.7342], ["Mg", 0.4566, 0.9114, 0.0916], ["Ta", 0.2852, 0.1243, 0.1253], ["O", 0.281, 0.2652, 0.0253], ["O", 0.5855, 0.5814, 0.5213], ["O", 0.2087, 0.3448, 0.7083], ["O", 0.0107, 0.8658, 0.9514], ["Ta", 0.2315, 0.2801, 0.8562], ["Ta", 0.4469, 0.6935, 0.8842], ["O", 0.8113, 0.1888, 0.7536], ["O", 0.4318, 0.0057, 0.4997], ["O", 0.4053, 0.4527, 0.2659], ["O", 0.8075, 0.9357, 0.8133], ["Mg", 0.106, 0.4025, 0.5872], ["O", 0.3709, 0.0262, 0.2269], ["O", 0.4814, 0.7286, 0.316], ["O", 0.0818, 0.3913, 0.1506], ["O", 0.9192, 0.0489, 0.5272], ["O", 0.3998, 0.3346, 0.8406], ["O", 0.8557, 0.9533, 0.3339], ["O", 0.6764, 0.799, 0.527], ["O", 0.1733, 0.7508, 0.5162], ["O", 0.5159, 0.3259, 0.3866], ["Mg", 0.633, 0.6438, 0.3539], ["O", 0.7224, 0.3566, 0.163], ["O", 0.3465, 0.5121, 0.0648], ["Mg", 0.0148, 0.929, 0.1167], ["Ta", 0.3951, 0.9985, 0.8302], ["Mg", 0.7384, 0.914, 0.9792], ["O", 0.0708, 0.8918, 0.2841], ["O", 0.8671, 0.5274, 0.0645], ["O", 0.5186, 0.2877, 0.1131], ["O", 0.9296, 0.8309, 0.4873], ["O", 0.6707, 0.1399, 0.1916], ["O", 0.8496, 0.2576, 0.0138], ["Mg", 0.1385, 0.5824, 0.8208], ["Ta", 0.862, 0.5206, 0.3973], ["Mg", 0.3751, 0.3235, 0.66], ["Ta", 0.5705, 0.4208, 0.7892], ["O", 0.6967, 0.5088, 0.7361], ["O", 0.1661, 0.4062, 0.4198], ["O", 0.6484, 0.9506, 0.3706], ["O", 0.0103, 0.6178, 0.4147], ["O", 0.2979, 0.6609, 0.8372], ["O", 0.1875, 0.011, 0.4747], ["O", 0.2864, 0.1284, 0.8089], ["O", 0.6304, 0.3248, 0.9119], ["O", 0.9811, 0.6487, 0.8548], ["Mg", 0.8843, 0.5403, 0.7227], ["Mg", 0.3299, 0.0864, 0.3958], ["Mg", 0.6921, 0.0547, 0.7801], ["Ta", 0.5796, 0.3964, 0.2477], ["O", 0.038, 0.1462, 0.3316], ["O", 0.8004, 0.6639, 0.3385], ["O", 0.3124, 0.9005, 0.7329], ["O", 0.6287, 0.8952, 0.1224], ["O", 0.7081, 0.0445, 0.5946], ["O", 0.9237, 0.3918, 0.3122], ["Mg", 0.5389, 0.1164, 0.5861], ["Mg", 0.9422, 0.7664, 0.3153], ["O", 0.5215, 0.0607, 0.7478], ["O", 0.8602, 0.7094, 0.6792], ["Mg", 0.6388, 0.3916, 0.5138], ["Ta", 0.9218, 0.6686, 0.0207], ["Ta", 0.4434, 0.6194, 0.5892], ["Ta", 0.7725, 0.9254, 0.4848], ["O", 0.7992, 0.7498, 0.9357], ["O", 0.0981, 0.6374, 0.0479], ["O", 0.745, 0.2571, 0.4924], ["O", 0.8358, 0.4998, 0.5509]]}, "run_times": ["r²SCAN and HSE06 on the channel's crystal in our DFT code (4 atoms): 11 s on 16 vCPUs (Intel Xeon).", "melt, quench and vibrations of the glass with PET-MAD, 6 runs (110 atoms): 1,496 to 3,610 s each on 4 vCPUs (AMD EPYC).", "r²SCAN relaxation of the glass in our DFT code, 6 runs (110 atoms): 138 to 618 s each on 16 vCPUs (AMD EPYC, Intel Xeon).", "levels of the glass in our DFT code, once with HSE06 and twice with dielectric-dependent PBE0, 6 runs (110 atoms): 251 to 332 s each on 16 vCPUs (AMD EPYC).", "melt and quench of the insulator on the channel with PET-MAD, 10 runs (287 atoms): 865 to 2,261 s each on 16 vCPUs (AMD EPYC, Intel Xeon).", "r²SCAN relaxation of the stack in our DFT code, 10 runs (377 atoms): 308 to 998 s each on 16 vCPUs (AMD EPYC, Intel Xeon)."]}